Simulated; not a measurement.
{"formula": "TlBiMgBr6", "space_group": "P-31c", "property": "electric field gradients and quadrupole couplings", "method": {"name": "r²SCAN+rVV10", "program": "dft", "known_error": "In our tests on 74 crystals, 83 quadrupole couplings of various elements lay typically 10% from the measured ones, and within 25% four times in five, though small ones can be far off."}, "notes": ["The gradients are for atoms at rest. Vzz is the tensor's principal value of largest size. A coupling is the size of eQVzz/h, for the isotope's tabulated quadrupole moment Q (Stone, IAEA, INDC(NDS)-0833, 2021, and for Bi arXiv:2503.19488). The gradients are calculated with harder PAW data than usual, which can change the gradients at elements other than Bi by about a tenth.", "Spin–orbit coupling is left out, which can move the gradients at and beside Tl and Bi. In our tests it moved some heavy elements' by next to nothing, and Bi's in Bi₂Se₃ by over half.", "The remaining notes are on the crystal's structure and ground state.", "Without spin–orbit coupling, the gap in r²SCAN+rVV10 of a compound of Pb, Bi or Po can be far wider than the real one, as it is in PbTe and Bi₂Te₃.", "With spin–orbit coupling a gap in r²SCAN+rVV10 is usually too narrow, so it needn't be nearer the real one than the gap without."], "caution": "Some of these results are doubtful; see the notes after them.", "structure": {"cell": {"a": 7.17, "c": 13.883}, "sites": [["Tl", "2b", 0, 0, 0], ["Bi", "2c", "1/3", "2/3", 0.25], ["Mg", "2d", "2/3", "1/3", 0.25], ["Br", "12i", 0.0198, 0.3813, 0.6349]], "relaxed_in": "r²SCAN+rVV10", "starting_structure": "a calculated one from the Alexandria database"}, "values": {"sites": {"Tl": {"Vzz_1e21_V_per_m2": -1.32, "asymmetry": 0.0}, "Bi": {"Vzz_1e21_V_per_m2": 0.64, "asymmetry": 0.0, "Vzz_axis": "along c", "isotope": "209Bi", "quadrupole_coupling_size_MHz": 6.58, "highest_NQR_line_MHz": 1.1}, "Mg": {"Vzz_1e21_V_per_m2": -0.1, "asymmetry": 0.0, "isotope": "25Mg", "quadrupole_coupling_size_MHz": 0.479, "highest_NQR_line_MHz": 0.144}, "Br": {"Vzz_1e21_V_per_m2": -17.8, "asymmetry": 0.93, "isotope": "79Br", "quadrupole_coupling_size_MHz": 133, "highest_NQR_line_MHz": 75.4}}}, "ground_state": {"method": "r²SCAN+rVV10", "program": "dft", "energy_above_hull_meV_per_atom": 34, "magnetic_order": "none"}, "notes_on_the_results": {"notes": ["By Löwdin's projections, Bi's p orbital along the axis of Vzz holds 0.66 electrons, and the two across it 0.67 each on average. These counts move charge from anions to cations, so they compare only between sites with like neighbours, and to about 0.03 electron. In our tests an imbalance of under 0.2 electron followed the gradient poorly.", "Where the asymmetry is near 1, Vzz's sign and axis say little."]}, "run_times": {"this_property": ["r²SCAN+rVV10 single point with electric field gradients (18 atoms, 75 k-points, 800 eV cutoff): 21 s on 16 vCPUs (AMD EPYC).", "r²SCAN+rVV10 single point (18 atoms, 75 k-points): 7 s on 16 vCPUs (AMD EPYC).", "Together these used 7.5 vCPU-minutes."]}}